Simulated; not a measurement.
{"formula": "La3NiPt2Sn3", "space_group": "P-62m", "property": "Mössbauer parameters", "of": {"nucleus": "119Sn"}, "method": {"name": "r²SCAN", "program": "dft", "known_error": "In our tests its isomer shifts missed 27 measured ones by 0.12 mm/s on average, and its splittings were typically a quarter off, and too large for tin(II)."}, "notes": ["The parameters are for atoms at rest. Velocities are for the γ ray of 23.87 keV. The splitting has the sign of eQVzz, for the excited level's tabulated quadrupole moment Q of −132 mb (Stone, IAEA, INDC(NDS)-0833, 2021).", "The isomer shift is against CaSnO₃ or SnO₂, from the density at the nucleus by a straight line that is fitted to the measured shifts of 27 sites. How well it ranks similar crystals hasn't been tested.", "Spin–orbit coupling is left out, which can move the gradients at and beside Pt and Sn. In our tests it moved some heavy elements' by next to nothing, and Bi's in Bi₂Se₃ by over half."], "structure": {"cell": {"a": 7.695, "c": 4.105}, "sites": [["La", "3f", 0.414, 0, 0], ["Ni", "1a", 0, 0, 0], ["Pt", "2d", "1/3", "2/3", 0.5], ["Sn", "3g", 0.7629, 0, 0.5]], "relaxed_in": "r²SCAN", "starting_structure": "a calculated one from the Open Quantum Materials Database"}, "values": {"sites": {"Sn": {"isomer_shift_mm_per_s": 1.89, "quadrupole_splitting_mm_per_s": -0.74, "Vzz_1e21_V_per_m2": 8.4, "asymmetry": 0.64, "Vzz_axis": "at right angles to c"}}}, "ground_state": {"method": "r²SCAN", "program": "dft", "energy_above_hull_meV_per_atom": 0, "magnetic_order": "none"}, "notes_on_the_results": {"notes": ["By Löwdin's projections, Sn's valence shell holds 1.41 s and 2.89 p electrons, of which the p orbital along the axis of Vzz holds 0.88 electrons, and the two across it 1.00 each on average. These counts move charge from anions to cations, so they compare only between sites with like neighbours, and to about 0.03 electron. In our tests an imbalance of under 0.2 electron followed the gradient poorly. In a few test crystals an s electron was worth about +3.6 mm/s of shift, and a p electron −0.4."]}, "run_times": {"this_property": ["r²SCAN single point with electric field gradients (9 atoms, 2,420 k-points): 34 s on 16 vCPUs (AMD EPYC).", "r²SCAN single point with electric field gradients (9 atoms, 1,296 k-points): 67 s on 4 vCPUs (AMD EPYC).", "r²SCAN single point (9 atoms, 588 k-points): 42 s on 4 vCPUs (AMD EPYC).", "Together these used 16 vCPU-minutes."]}}